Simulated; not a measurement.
{"formula": "Na3Ca2PdO6", "space_group": "C2/m", "property": "relaxed structure and formation energy", "method": {"name": "r²SCAN", "program": "dft", "known_error": "On oxides and halides in our tests, it missed measured formation enthalpies by 0.07 eV per atom and volumes by 1% on average. Its competing phases and elements may have used any of our builds. Put on one zero, their energies agreed within 0.13 meV per atom in nine of ten, but about one magnetic run in fifty ended in another state."}, "notes": ["A learned potential took the relaxation's first steps, and DFT finished it. No distortion of lower symmetry was looked for, except any that an order of spins or orbitals brings, so the crystal may be unstable against one.", "The hull is built from a list of measured and predicted phases of these elements, in the same method. Most of those were relaxed by a learned potential and then loosely by DFT, which in a few left the potential's cell as it was.", "In our tests the cohesive energies of 22 transition metals missed by 0.4 eV per atom on average, and a compound carries its elements' errors in proportion.", "The states at the Fermi level are averaged over about 0.1 eV.", "A label such as Na1 counts that element's sites, in the structure's order.", "The formation energy is relative to bcc Na, fcc Ca, fcc Pd (ferromagnetic in r²SCAN, unlike the real metal; the moments lower that metal by about 10 meV per Pd atom) and O₂ molecules.", "Our list of phases has no other structure of this formula, so none was compared.", "Without a U, r²SCAN can turn an insulating oxide or halide with moments into a metal.", "r²SCAN can give a metal moments that are too large, or that the real one lacks, and can choose the wrong order."], "structure": {"cell": {"a": 5.659, "b": 9.826, "c": 5.729, "beta": 109.32}, "sites": [["Na", "2a", 0, 0, 0], ["Na", "4g", 0, 0.3402, 0], ["Ca", "4h", 0, 0.1678, 0.5], ["Pd", "2d", 0, 0.5, 0.5], ["O", "4i", 0.2763, 0, 0.7097], ["O", "8j", 0.2195, 0.3528, 0.718]], "relaxed_in": "r²SCAN", "before_relaxation": {"source": "a calculated one from the Alexandria database", "space_group": "C2/m", "cell": {"a": 5.729, "b": 9.946, "c": 5.829, "beta": 109.16}, "sites": [["Na", "2a", 0, 0, 0], ["Na", "4g", 0, 0.342, 0], ["Ca", "4h", 0, 0.1679, 0.5], ["Pd", "2d", 0, 0.5, 0.5], ["O", "4i", 0.2732, 0, 0.709], ["O", "8j", 0.22, 0.3519, 0.7175]]}}, "values": {"formation_energy_eV_per_atom": -1.85, "energy_above_hull_meV_per_atom": 48, "cohesive_energy_eV_per_atom": 4.23, "band_gap_eV": 0.0, "states_at_fermi_level_per_eV_per_atom": 0.51, "unenhanced_sommerfeld_coefficient_mJ_per_K2_per_mol_of_atoms": 1.19, "density_g_per_cm3": 3.88, "volume_Å3_per_atom": 12.53, "magnetic_order": "ferromagnetic", "kind_of_order_is_decided_in_this_method": true, "net_moment_μB_per_formula_unit": 1.0, "dimensions_of_bonding": 3, "is_polar": false, "nearest_neighbours_Å": {"Pd–O": 2.01, "Ca–O": 2.32, "Na–O": 2.33}, "neighbours": {"Na1": "6 O (4 at 2.35 and 2 at 2.63 Å) [NaO₆ octahedron, uneven bonds, angles 76 to 104°]", "Na2": "6 O (2 at 2.33, 2 at 2.34 and 2 at 2.65 Å) [NaO₆ octahedron, uneven bonds, angles 76 to 100°]", "Ca": "6 O (4 at 2.32 and 2 at 2.33 Å) [CaO₆ octahedron, angles 76 to 97°]", "Pd": "6 O (2 at 2.01 and 4 at 2.04 Å) [PdO₆ octahedron]", "O1": "1 Pd at 2.01 Å, 2 Ca at 2.32 Å and 3 Na (2 at 2.33 and 1 at 2.63 Å)", "O2": "1 Pd at 2.04 Å, 2 Ca at 2.32 and 2.33 Å and 3 Na (1 at 2.34, 1 at 2.35 and 1 at 2.65 Å)"}, "shortest_distances_of_other_pairs_Å": {"Na–Na": 3.14, "Ca–Ca": 3.26, "Ca–Pd": 3.26, "Na–Pd": 3.27, "Na–Ca": 3.29}, "lowest_mixture_of_other_formulas": [{"formula": "Na2PdO3", "space_group": "Fddd", "share_of_atoms": 0.5, "formation_energy_eV_per_atom": -1.252, "structure_is_by_analogy": true}, {"formula": "CaO", "space_group": "Fm-3m", "share_of_atoms": 0.333, "formation_energy_eV_per_atom": -3.219, "structure_is_from": "the Materials Project"}, {"formula": "Na2O2", "space_group": "P-62m", "share_of_atoms": 0.167, "formation_energy_eV_per_atom": -1.196, "structure_is_from": "the Materials Project"}], "energy_above_that_mixture_meV_per_atom": 48}, "notes_on_the_results": {"notes": ["Through its 6 O, each Na shares edges with 6 Na, 4 Ca and 2 Pd, and corners with 4 Ca and 2 Pd. Through its 6 O, Ca shares edges with 6 Na, 3 Ca and 3 Pd, and corners with 6 Na. Through its 6 O, Pd shares edges with 6 Na and 6 Ca, and corners with 6 Na.", "Its Fermi level lies about 0.3 eV below a gap of about 1.8 eV, with 1 hole between them for every 12 atoms."]}, "run_times": {"relaxation_and_ground_state": ["The learned potential PET-MAD, first guess at the structure, which DFT may not use (12 atoms): 11 s on 4 vCPUs (Intel Xeon).", "r²SCAN single point, 2 runs (12 atoms): 11 s (192 k-points, light settings) and 19 s (4×4×4 k-mesh, spin-polarised) on 4 vCPUs (Intel Xeon).", "r²SCAN single point, 13 runs (spin-polarised): from 8 s (12 atoms, 192 k-points, light settings) to 2.2 min (48 atoms, 160 k-points) on 16 vCPUs, summing to 8.0 min.", "r²SCAN relaxation, 3 runs (spin-polarised): from 32 s (12 atoms, 294 k-points, 6 steps) to 6.5 min (48 atoms, 160 k-points, 5 steps) on 16 vCPUs (Intel Xeon), summing to 8.8 min.", "r²SCAN single point with band energies, 2 runs (12 atoms, 640 k-points, spin-polarised): 20 s (bands at 50 k-points) and 82 s (bands at 452 k-points) on 16 vCPUs (Intel Xeon).", "Together these used 5.0 vCPU-hours."]}}